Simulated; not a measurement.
{"formula": "Tl2BiPuS4", "space_group": "P2/m", "property": "orbital make-up of the electronic states", "method": {"name": "r²SCAN+rVV10, with Löwdin's projections of the states", "program": "our DFT code", "known_error": "In our tests on 61 crystals, our DFT code and VASP agreed within 0.05 eV on a centre and 1 point on a share nine times in ten, but another choice of orbitals often changes a share by 10 to 60% of itself, and typically moves a centre by 0.1 eV, or by 0.3 for an early metal's d and 0.7 for a metal's p."}, "notes": ["Our DFT code projects the states on free atoms' orbitals, made orthogonal by Löwdin's method, and our own script averages over energy, so counts and shares are approximate.", "A shell's centre is the mean energy of the middle 80% of its filled states, over all its element's atoms, and its marks are the means around their 10% and 90% points. Its count includes its share of the bonds, so a formally empty shell has one too.", "Energies are from the valence-band top, and states are counted down to −12 eV, or −17 for Tl 6s, Tl 6p, Bi 6s, Bi 6p, Pu 6d and S 3p. A shell may have gaps between its marks, so its centre is a mean and needn't be a level. Weight in a distant band can pull a mark far out, and the centre too.", "In reality the 5f states of Pu are much changed by spin–orbit coupling and by correlation, which are left out, so their figures are only a rough guide.", "The shares of the highest filled and the lowest empty state are means over any states that are degenerate with them. Those within 0.3 eV can differ, since a flatter band nearby can outweigh that state.", "The rest of the states lies in shells that aren't named, such as most elements' outer s, or in no orbital, as between the atoms. Most metals' empty p shells aren't projected on, so their neighbours' counts and shares take in part of that weight.", "The d shell of Pu is wide enough to take in part of the neighbours' states, so its weight in the filled states can be too high.", "These states are calculated without spin–orbit coupling, which would split Bi 6p and Tl 6p, and could mix or swap the make-up of the band edges.", "The remaining notes are on the crystal's structure and ground state.", "A partly filled 5f shell has several states in r²SCAN, and a calculation can end in one that is up to 0.1 eV per atom above the lowest, with another gap and another ranking of the magnetic orders.", "r²SCAN puts the filled 5f levels of plutonium too high and the empty ones too low, so the real gap may be much wider than r²SCAN's.", "The ground state's two gaps alone don't show whether spin–orbit coupling has inverted the bands.", "With spin–orbit coupling a gap in r²SCAN+rVV10 is usually too narrow, unless the bands are inverted, so it needn't be nearer the real one than the gap without.", "r²SCAN+rVV10 can choose the wrong magnetic order, or give one to a crystal that really has none."], "caution": "The crystal's structure or ground state is in some doubt; see the notes after the results.", "values": {"filled_shells": {"Tl 6s": {"electrons_per_atom": 1.9, "centre_eV": -4.8, "lower_mark_eV": -6.3, "upper_mark_eV": -1.4}, "Tl 6p": {"electrons_per_atom": 0.9, "centre_eV": null, "lower_mark_eV": null, "upper_mark_eV": -2.0}, "Bi 6s": {"electrons_per_atom": 2.0, "centre_eV": -10.42, "lower_mark_eV": -14.0, "upper_mark_eV": -2.8}, "Bi 6p": {"electrons_per_atom": 2.1, "centre_eV": null, "lower_mark_eV": null, "upper_mark_eV": -2.8}, "Pu 6d": {"electrons_per_atom": 2.0, "centre_eV": null, "lower_mark_eV": null, "upper_mark_eV": -1.7}, "Pu 5f": {"electrons_per_atom": 5.3, "centre_eV": -0.51, "lower_mark_eV": -2.0, "upper_mark_eV": 0.0}, "S 3p": {"electrons_per_atom": 4.6, "centre_eV": -2.84, "lower_mark_eV": -5.0, "upper_mark_eV": -1.4}}, "shares_within_0.3_eV_of_the_valence_band_top_percent": {"Pu 5f": 90, "S 3p": 7, "Tl 6p": 1, "Bi 6p": 1, "Pu 6d": 1, "the rest": 1}, "shares_within_0.3_eV_of_the_conduction_band_bottom_percent": {"Pu 5f": 32, "Tl 6p": 28, "Bi 6p": 18, "S 3p": 11, "Pu 6d": 1, "Tl 6s": 1, "the rest": 10}, "shares_of_the_highest_filled_state_percent": {"Pu 5f": 98, "S 3p": 1}, "shares_of_the_lowest_empty_state_percent": {"Tl 6p": 44, "Bi 6p": 19, "Pu 5f": 16, "S 3p": 8, "the rest": 13}}, "structure": {"cell": {"a": 7.095, "b": 4.12, "c": 7.73, "beta": 107.94}, "sites": [["Tl", "1a", 0, 0, 0], ["Tl", "1e", 0.5, 0.5, 0], ["Bi", "1f", 0, 0.5, 0.5], ["Pu", "1g", 0.5, 0, 0.5], ["S", "2m", 0.2399, 0, 0.7086], ["S", "2n", 0.2691, 0.5, 0.2948]], "relaxed_in": "r²SCAN+rVV10", "starting_structure": "a calculated one from the Alexandria database"}, "ground_state": {"method": "r²SCAN+rVV10", "program": "our DFT code", "energy_above_hull_meV_per_atom": 0, "magnetic_order": "antiferromagnetic"}, "notes_on_the_results": {"notes": ["Part of Tl 6p lies far down, among the s bands, which pull its lower mark down to −13.0 eV, and can pull its centre too, which comes out at −4.94 eV, so neither is given as a value.", "Part of Bi 6p lies far down, among the s bands, which pull its lower mark down to −11.8 eV, and can pull its centre too, which comes out at −4.79 eV, so neither is given as a value.", "Part of Pu 6d lies far down, among the s bands, which pull its lower mark down to −13.0 eV, and can pull its centre too, which comes out at −5.41 eV, so neither is given as a value.", "The remaining notes are on the crystal's structure and ground state.", "The ground state's moments on plutonium are the spins alone, without the orbital moments that spin–orbit coupling brings. The real moments on plutonium, and their order, may be quite different, or they may vanish."]}, "run_times": {"this_property": ["Our DFT code, r²SCAN+rVV10 single point with density of states (16 atoms, 4×4×4 k-mesh, 8×8×8 k-mesh for the density of states, spin-polarised): 44 s on 16 vCPUs (AMD EPYC)."]}}